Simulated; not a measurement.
{"material": "ZrO2 with Ba on 6.25% of the cation sites and compensating vacancies on 3.12% of the O sites, as a (111) film at +2% biaxial strain", "wanted": "its permittivity, stiffness and piezoelectric constants", "series": ["ZrO2 with n Ba on cation sites and n anion vacancies, in a cell of 32 formula units, as a (111) film at +2% strain: the number n changes", "Fluorite oxides with 2 Ba on cation sites and 2 anion vacancies, in a cell of 32 formula units, as a (111) film at +2% strain: the host changes", "ZrO2 with 2 X on cation sites and 2 anion vacancies, in a cell of 32 formula units, as a (111) film at +2% strain: the element X changes", "ZrO2 with 2 Ba on cation sites and 2 anion vacancies, in a cell of 32 formula units, as a (111) film: the strain changes"], "method": "Plane-wave PAW DFT in our DFT code, at 0 K, in a neutral periodic cell of 32 formula units, Zr30Ba2O62, with a smooth cutoff centred at 570 eV (510 in HSE06). Structures were searched with the learned potential PET-MAD, and relaxed on the forces of r²SCAN+rVV10. The cations are in one fixed quasi-random arrangement. Vacancies and guest anions are on the lowest sites that a search of each stress-free phase found. The search for the tetragonal phase leans against forms in which Hf and Zr lose their eighth bond, so such a form can lie lower. The film is a bulk cell with no surfaces, whose plane is held at this strain from the same composition's stress-free polar phase (positive is tensile). It can stretch and shear out of that plane. The other phases are clamped to that plane, each in the lowest of the orientations that fit it best. One that wasn't found may last in an orientation that fits less well. Values in r²SCAN, PBEsol and LDA are each relaxed again in that functional, on its own lattice. Gaps are between the last filled and the first empty level on four k-points that include Γ, after a search for lower electronic states, and HSE06's are on the r²SCAN+rVV10 structures. Optical permittivities and Born charges are by perturbation theory, on k-points that our DFT code refines. The ions' harmonic response, the stiffness and the Berry phases are by finite differences on the k-point (¼, ¼, ¼).", "definitions": "Permittivities are relative and at fixed strain, stiffnesses are at fixed field, and piezoelectric constants are the proper ones. All are those of one domain, with no part from moving walls, hopping defects or a change of phase. Axes 1, 2 and 3 are x, y and z, which lie along or near each cell's a, b and c. In the polar phase a is the long axis, and c points along the polarisation as counted from the fluorite structure. The tetragonal phase has a cell like the fluorite's, and its fourfold axis is that of its largest shift, which is usually a. d33f is along the normal of the film, with the plane across it clamped. A mean is a third of the trace. Stiffnesses are the slopes of the stress in the strained state, and C13 is that of σ3. The effective polar frequency is that at which one vibration with all the Born charges' strength would give the ions' part of the permittivity. The shifts are means along axis 3, for a field or a strain along it, and linearity is tested only there. Coordinations are Hoppe's effective ones.", "known_errors": ["Mean errors of r²SCAN+rVV10 against measurements at room temperature, with marks that were set beforehand: monoclinic and polar fluorites' static permittivity, 17% on 4 values (mark 25%); bulk yttria-stabilised zirconia's static permittivity, 21% on 4 values (mark 20%) and 44% on 1 change with doping, which misses; doped tetragonal and cubic films' static permittivity, 41% on 6 values (mark 25%), which misses; yttria-stabilised zirconia's optical permittivity, 9% on 1 value (mark 10%).", "For HfO2 and its alloys alone, the sizes were off by these amounts: static permittivity −31 to +145% (8 values).", "For ZrO2 and its alloys alone, the sizes were off by these amounts: static permittivity −11 to +27% (6 values); optical permittivity +9% (1 value).", "Laboratories differ by up to about half on these permittivities. Stiffnesses, piezoelectric constants, strained films and uncompensated vacancies weren't checked against measurements.", "Against denser k-meshes, in one or two doped cells, the semilocal permittivities, stiffnesses and e33 moved by 0.2% at most, and the shears' e by under 2%, but the one k-point splits tetragonal HfO2's two equal principal values by up to 6%.", "In 16 polar cells VASP, along our DFT code's patterns of shifts, differed on average by 2.9% in the ions' part of ε33, 3.7% in e33 and 0.6% in C33.", "In 3 doped hafnias, the standard deviation between two or three quasi-random arrangements was 0 to 2% in the monoclinic phase's mean static permittivity, 1 to 5% in the polar one's, 18 to 39% in the tetragonal one's and 7 to 43% in e33.", "In 5 doped zirconias, the standard deviation between two or three quasi-random arrangements was 0 to 1% in the monoclinic phase's mean static permittivity, 1 to 10% in the polar one's, 2 to 7% in the tetragonal one's and 3 to 32% in e33."], "doubts": ["Some of these results are doubtful; see the notes after them."], "phases": {"polar orthorhombic (Pca2₁)": {"mean_static_permittivity": {"r²SCAN+rVV10": 37.5, "r²SCAN": 32.6, "PBEsol": 32.7, "LDA": 30.7}, "static_permittivity_normal_to_the_film": {"r²SCAN+rVV10": 38.0, "r²SCAN": 33.1, "PBEsol": 32.0, "LDA": 29.6}, "static_permittivity_11_22_33": {"r²SCAN+rVV10": [24.2, 32.6, 55.8], "r²SCAN": [23.6, 32.1, 42.1], "PBEsol": [25.0, 32.2, 41.0], "LDA": [24.6, 29.8, 37.9]}, "mean_optical_permittivity": {"r²SCAN+rVV10": 4.96, "r²SCAN": 4.91, "PBEsol": 5.39, "LDA": 5.4}, "e33_C_per_m2": {"r²SCAN+rVV10": -2.65, "r²SCAN": -2.08, "PBEsol": -1.97, "LDA": -1.77}, "e31_C_per_m2": {"r²SCAN+rVV10": -2.09, "r²SCAN": -1.95, "PBEsol": -1.48, "LDA": -0.77}, "e32_C_per_m2": {"r²SCAN+rVV10": -3.32, "r²SCAN": -2.52, "PBEsol": -2.18, "LDA": -1.73}, "e15_C_per_m2": {"r²SCAN+rVV10": -0.41, "r²SCAN": -0.31, "PBEsol": -0.25, "LDA": -0.09}, "e24_C_per_m2": {"r²SCAN+rVV10": 0.52, "r²SCAN": 0.38, "PBEsol": 0.41, "LDA": 0.4}, "d33f_pm_per_V": {"r²SCAN+rVV10": 4.06, "r²SCAN": 1.56, "PBEsol": 0.55, "LDA": 0.23}, "C11_C22_C33_GPa": {"r²SCAN+rVV10": [254, 310, 332], "r²SCAN": [223, 305, 320], "PBEsol": [243, 305, 315], "LDA": [292, 332, 338]}, "C23_C13_C12_GPa": {"r²SCAN+rVV10": [89, 71, 79], "r²SCAN": [86, 56, 64], "PBEsol": [86, 66, 75], "LDA": [98, 88, 100]}, "C44_C55_C66_GPa": {"r²SCAN+rVV10": [70, 28, 45], "r²SCAN": [66, 35, 36], "PBEsol": [66, 43, 40], "LDA": [73, 58, 53]}, "gap_eV": {"r²SCAN+rVV10": 4.11, "r²SCAN": 4.11, "PBEsol": 3.6, "LDA": 3.6, "HSE06": 5.21}, "lattice_constants_A": {"r²SCAN+rVV10": [5.309, 5.106, 5.181], "r²SCAN": [5.323, 5.125, 5.197], "PBEsol": [5.283, 5.098, 5.172], "LDA": [5.235, 5.057, 5.13]}, "what_explains_them_in_r²SCAN+rVV10": {"angles_deg": [91.3, 92.0, 91.8], "volume_per_cation_site_A3": 35.07, "density_g_per_cm3": 5.924, "by_element": {"Ba": {"coordination": 7.3, "bond_A": 2.644, "bader_charge_e": 1.55, "mean_born_charge_e": 2.82, "shift_against_O_pm_per_MV_per_cm": 0.68, "shift_against_O_pm_per_percent_of_strain": -1.31}, "Zr": {"coordination": 6.4, "bond_A": 2.142, "bader_charge_e": 2.68, "mean_born_charge_e": 5.34, "shift_against_O_pm_per_MV_per_cm": 2.13, "shift_against_O_pm_per_percent_of_strain": -1.63}, "O": {"coordination": 3.2, "bond_A": 2.145, "bader_charge_e": -1.35, "mean_born_charge_e": -2.67}}, "mean_stress_in_the_plane_GPa": 2.7, "anions'_mean_polar_shift_A": 0.196, "vacancies'_and_guest_anions'_sites": [{"what": "anion vacancy", "bonded_sites": ["Ba", "Zr", "Zr"], "nearest_vacancy_A": 7.1}, {"what": "anion vacancy", "bonded_sites": ["Ba", "Zr", "Zr"], "nearest_dopant_A": 2.0, "nearest_vacancy_A": 7.1}], "effective_polar_frequency_per_cm": 232, "ions'_part_of_the_permittivity_33": {"linear": 50.8, "between fields of ±1 MV/cm": 45.7}, "with_the_ions_clamped": {"e33_C_per_m2": 0.41, "C33_GPa": 408}, "ions'_part_of_e33_C_per_m2": {"linear": -3.05, "between strains of ±0.5%": -3.01}}}, "tetragonal (P4₂/nmc)": {"orientation": "It has its fourfold axis at about 55° to the film's normal.", "mean_static_permittivity": {"r²SCAN+rVV10": 51.1, "r²SCAN": 50.2, "PBEsol": 37.9, "LDA": 41.3}, "static_permittivity_normal_to_the_film": {"r²SCAN+rVV10": 28.9, "r²SCAN": 32.1, "PBEsol": 29.3, "LDA": 27.6}, "static_permittivity's_principal_values": {"r²SCAN+rVV10": [25.2, 35.9, 92.2], "r²SCAN": [25.0, 42.9, 82.7], "PBEsol": [27.5, 35.5, 50.8], "LDA": [25.8, 33.7, 64.4]}, "mean_optical_permittivity": {"r²SCAN+rVV10": 5.0, "r²SCAN": 4.96, "PBEsol": 5.45, "LDA": 5.45}, "gap_eV": {"r²SCAN+rVV10": 4.09, "r²SCAN": 4.11, "PBEsol": 3.63, "LDA": 3.6, "HSE06": 5.22}, "lattice_constants_A": {"r²SCAN+rVV10": [5.177, 5.161, 5.25], "r²SCAN": [5.188, 5.175, 5.273], "PBEsol": [5.169, 5.148, 5.232], "LDA": [5.129, 5.108, 5.18]}, "share_of_Hf_and_Zr_with_eight_bonds_of_those_that_vacancies_allow": {"r²SCAN+rVV10": 0.44, "r²SCAN": 0.4, "PBEsol": 0.22, "LDA": 0.44}, "what_explains_them_in_r²SCAN+rVV10": {"angles_deg": [89.9, 92.7, 92.7], "volume_per_cation_site_A3": 34.98, "density_g_per_cm3": 5.938, "by_element": {"Ba": {"coordination": 8.0, "bond_A": 2.657, "bader_charge_e": 1.55, "mean_born_charge_e": 2.78, "shift_against_O_pm_per_MV_per_cm": 0.79}, "Zr": {"coordination": 6.5, "bond_A": 2.156, "bader_charge_e": 2.69, "mean_born_charge_e": 5.39, "shift_against_O_pm_per_MV_per_cm": 0.87}, "O": {"coordination": 3.3, "bond_A": 2.16, "bader_charge_e": -1.35, "mean_born_charge_e": -2.7}}, "mean_stress_in_the_plane_GPa": 4.5, "anions'_mean_tetragonal_shift_along_a_b_c_A": [0.07, 0.02, 0.23], "vacancies'_and_guest_anions'_sites": [{"what": "anion vacancy", "bonded_sites": ["Ba", "Zr", "Zr", "Zr"], "nearest_dopant_A": 2.0, "nearest_vacancy_A": 5.8}, {"what": "anion vacancy", "bonded_sites": ["Zr", "Zr", "Zr", "Zr"], "nearest_dopant_A": 4.5, "nearest_vacancy_A": 5.8}], "effective_polar_frequency_per_cm": 195, "ions'_part_of_the_permittivity_33": {"linear": 21.7, "between fields of ±1 MV/cm": 21.9}}}, "monoclinic (P2₁/c)": {"orientation": "It has its long axis (when stress-free) at about 55° to the film's normal, its twofold axis at about 55° to the film's normal and the normal within its obtuse angle.", "mean_static_permittivity": {"r²SCAN+rVV10": 21.4, "r²SCAN": 21.9, "PBEsol": 22.3, "LDA": 20.9}, "static_permittivity_normal_to_the_film": {"r²SCAN+rVV10": 22.6, "r²SCAN": 23.1, "PBEsol": 23.4, "LDA": 21.8}, "static_permittivity's_principal_values": {"r²SCAN+rVV10": [18.3, 22.7, 23.2], "r²SCAN": [18.4, 23.4, 24.0], "PBEsol": [18.7, 23.8, 24.3], "LDA": [17.9, 22.0, 22.7]}, "mean_optical_permittivity": {"r²SCAN+rVV10": 4.95, "r²SCAN": 4.92, "PBEsol": 5.39, "LDA": 5.39}, "gap_eV": {"r²SCAN+rVV10": 4.27, "r²SCAN": 4.27, "PBEsol": 3.72, "LDA": 3.71, "HSE06": 5.32}, "lattice_constants_A": {"r²SCAN+rVV10": [5.189, 5.364, 4.998], "r²SCAN": [5.209, 5.377, 5.013], "PBEsol": [5.174, 5.356, 4.984], "LDA": [5.126, 5.318, 4.946]}, "what_explains_them_in_r²SCAN+rVV10": {"angles_deg": [90.4, 95.5, 90.3], "volume_per_cation_site_A3": 34.62, "density_g_per_cm3": 6.001, "by_element": {"Ba": {"coordination": 6.3, "bond_A": 2.604, "bader_charge_e": 1.54, "mean_born_charge_e": 2.89, "shift_against_O_pm_per_MV_per_cm": 0.78}, "Zr": {"coordination": 6.5, "bond_A": 2.136, "bader_charge_e": 2.67, "mean_born_charge_e": 5.28, "shift_against_O_pm_per_MV_per_cm": 0.63}, "O": {"coordination": 3.2, "bond_A": 2.136, "bader_charge_e": -1.34, "mean_born_charge_e": -2.65}}, "mean_stress_in_the_plane_GPa": -1.4, "vacancies'_and_guest_anions'_sites": [{"what": "anion vacancy", "bonded_sites": ["Ba", "Zr", "Zr"], "nearest_vacancy_A": 7.4}, {"what": "anion vacancy", "bonded_sites": ["Ba", "Zr", "Zr"], "nearest_vacancy_A": 7.4}], "effective_polar_frequency_per_cm": 327, "ions'_part_of_the_permittivity_33": {"linear": 17.1, "between fields of ±1 MV/cm": 17.1}}}}, "changes": {"from": "ZrO2 with Ba on 6.25% of the cation sites and compensating vacancies on 3.12% of the O sites, as a (111) film at 0% biaxial strain", "the polar phase's static permittivity normal to the film": {"r²SCAN+rVV10": 11.3, "r²SCAN": 4.9, "PBEsol": 3.4, "LDA": 3.3, "methods_agree_on_the_sign": "yes"}, "the polar phase's e33, in C/m²": {"r²SCAN+rVV10": -0.9, "r²SCAN": -0.51, "PBEsol": -0.27, "LDA": 0.22, "methods_agree_on_the_sign": "no"}, "the polar phase's d33 with its plane clamped, in pm/V": {"r²SCAN+rVV10": 9.06, "r²SCAN": 7.71, "PBEsol": 5.92, "LDA": 4.49, "methods_agree_on_the_sign": "yes"}, "the tetragonal phase's static permittivity normal to the film, with its fourfold axis at about 55° to the film's normal": {"r²SCAN+rVV10": -0.4, "r²SCAN": 1.4, "PBEsol": -1.1, "LDA": -0.9, "methods_agree_on_the_sign": "no", "note": "In at least one method the other case's tetragonal cell is far from its pure phase."}, "the monoclinic phase's static permittivity normal to the film, with its long axis (when stress-free) at about 55° to the film's normal, its twofold axis at about 55° to the film's normal and the normal within its obtuse angle": {"r²SCAN": -2.0, "methods_agree_on_the_sign": "yes", "note": "In at least one method the other case's monoclinic cell is far from its pure phase."}}, "r²SCAN+rVV10_structure_of_the_polar_phase": {"cell_A": [[10.616, -0.105, -0.133], [-0.227, 10.209, -0.133], [-0.227, -0.105, 10.36]], "fractional_positions": {"Ba": "0.0073 0.0251 0.0080; 0.7396 0.5162 0.7623", "Zr": "0.9806 0.9868 0.5148; 0.0248 0.7554 0.7598; 0.0223 0.7488 0.2515; 0.9897 0.4792 0.0028; 0.9815 0.4927 0.5054; 0.0101 0.2590 0.7453; 0.9914 0.2607 0.2682; 0.7674 0.9716 0.7472; 0.7659 0.9946 0.2669; 0.7566 0.7642 0.0185; 0.7372 0.7522 0.4916; 0.7653 0.4915 0.2528; 0.7310 0.2489 0.0089; 0.7308 0.2483 0.5107; 0.5221 0.9811 0.9780; 0.4961 0.9908 0.4889; 0.4923 0.7521 0.7211; 0.5121 0.7487 0.2329; 0.4941 0.4830 0.9979; 0.4839 0.4889 0.4906; 0.4833 0.2541 0.7271; 0.5068 0.2569 0.2496; 0.2677 0.9975 0.7608; 0.2598 0.9962 0.2565; 0.2552 0.7632 0.0040; 0.2335 0.7683 0.5044; 0.2628 0.4992 0.7455; 0.2552 0.5003 0.2405; 0.2468 0.2652 0.9897; 0.2268 0.2590 0.4962", "O": "0.8666 0.8394 0.8735; 0.8856 0.8408 0.6300; 0.8618 0.8581 0.3835; 0.8890 0.8500 0.1436; 0.9584 0.5935 0.8402; 0.8233 0.5901 0.5430; 0.9339 0.5883 0.3217; 0.8238 0.5880 0.0621; 0.8755 0.3199 0.8933; 0.8828 0.3502 0.6231; 0.8529 0.3515 0.3784; 0.8858 0.3702 0.1376; 0.9281 0.0822 0.7781; 0.8073 0.0742 0.5640; 0.9281 0.0927 0.3469; 0.8248 0.1274 0.1306; 0.6228 0.8310 0.8641; 0.6309 0.8757 0.6172; 0.6075 0.8842 0.3676; 0.6509 0.8961 0.1204; 0.5845 0.6388 0.5823; 0.6804 0.6581 0.3124; 0.5838 0.6515 0.0696; 0.5966 0.3440 0.8800; 0.6097 0.3683 0.6099; 0.6095 0.3940 0.3678; 0.6358 0.3891 0.1233; 0.6864 0.0814 0.8911; 0.5809 0.1280 0.6132; 0.6589 0.1436 0.3490; 0.5560 0.1448 0.0956; 0.3786 0.8594 0.8683; 0.3832 0.8839 0.6194; 0.3603 0.8603 0.3736; 0.4037 0.8756 0.1168; 0.4677 0.5868 0.8255; 0.3399 0.6273 0.5993; 0.4287 0.5972 0.3267; 0.3414 0.6026 0.0851; 0.3576 0.3693 0.8640; 0.3736 0.3776 0.6138; 0.3501 0.3651 0.3653; 0.3870 0.3601 0.1177; 0.4244 0.1062 0.8520; 0.3278 0.1296 0.6099; 0.4155 0.1078 0.3457; 0.2609 0.1007 0.0890; 0.1381 0.8812 0.8762; 0.1369 0.8991 0.6292; 0.1095 0.8891 0.3819; 0.1543 0.8606 0.1402; 0.2027 0.6547 0.8370; 0.0800 0.6528 0.5888; 0.1844 0.6478 0.3458; 0.0977 0.6175 0.1052; 0.1191 0.3923 0.8763; 0.1331 0.3948 0.6253; 0.1020 0.3925 0.3766; 0.1276 0.3474 0.1234; 0.1685 0.1511 0.8354; 0.0701 0.1601 0.5714; 0.1652 0.1517 0.3281"}}, "notes_on_the_results": {"doubts": ["In every method the polar cell lies 32 to 37% of the way from the pure phase to the tetragonal phase, so its piezoelectric constants can be far from an undistorted one's.", "In every method the tetragonal cell has distorted with the cell's own period, and only 22 to 44% of the Hf and Zr that could have eight bonds keep them. That can halve its permittivity."]}, "run_times": ["one phase's search with PET-MAD, and its r²SCAN+rVV10 relaxations in our DFT code, 3 runs (94 atoms): 1,095 to 1,394 s each on 4 vCPUs (AMD EPYC).", "one phase's search with PET-MAD, and its r²SCAN+rVV10 relaxations in our DFT code, 3 runs (94 atoms): 1,840 to 4,560 s each on 8 vCPUs (AMD EPYC).", "one phase's r²SCAN+rVV10 relaxations in our DFT code as a clamped film, with starts and steps from PET-MAD, 3 runs (94 atoms): 338 to 483 s each on 8 vCPUs (Intel Xeon).", "r²SCAN+rVV10 relaxations and responses to fields and strains, for 3 phases, in our DFT code (94 atoms): 5,586 s on 16 vCPUs (Intel Xeon).", "the phases relaxed again in r²SCAN, in our DFT code, with steps from PET-MAD (94 atoms): 418 s on 8 vCPUs (Intel Xeon).", "r²SCAN relaxations and responses to fields and strains, for 3 phases, in our DFT code (94 atoms): 1,669 s on 16 vCPUs (Intel Xeon 6975P-C).", "the phases relaxed again in PBEsol, in our DFT code, with steps from PET-MAD (94 atoms): 270 s on 8 vCPUs (Intel Xeon).", "PBEsol relaxations and responses to fields and strains, for 3 phases, in our DFT code (94 atoms): 1,980 s on 16 vCPUs (Intel Xeon).", "the phases relaxed again in LDA, in our DFT code, with steps from PET-MAD (94 atoms): 240 s on 8 vCPUs (Intel Xeon).", "LDA relaxations and responses to fields and strains, for 3 phases, in our DFT code (94 atoms): 1,502 s on 16 vCPUs (Intel Xeon).", "HSE06 single points in our DFT code, with a search for lower electronic states (94 atoms): 24 s on one H100."]}